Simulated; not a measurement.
{"material": "amorphous Be₂In₂O₅ on GaN", "family": "amorphous insulators on GaN and silicon carbide", "design": {"channel": "GaN", "host": "In", "guest": "Be", "share": 0.5, "nitrogen": 0}, "what": "one periodic stack of amorphous Be₂In₂O₅ and GaN(0001), with two interfaces", "formula": "Be30Ga120In30H18N120O84", "method": "Quenched from the melt with the learned potential PET-MAD, and partly relaxed in r²SCAN with the channel's inner planes held. The barriers use this stack's line-up, HSE06 edges for the channel, and dielectric-dependent PBE0 edges for the vibrating glass. The channel is two mirrored halves, whose backs are capped with hydrogen and face each other across a gap.", "check_against_measurements": {"summary": "Barriers for holes were compared with 18 photoemission values from three groups, mostly of simple oxides on GaN. A change of insulator within one group's values was 0.63 eV off, against 1.03 eV for predicting no change, but among the metal oxides alone it was hardly better than predicting no change. Barriers for electrons failed the same check (1.6 eV off, no better than no change), and oxynitrides, the interface's own dipole and the other properties are unchecked.", "properties": {"barrier for holes": {"bar": "missed, with an error in a change of 0.63 eV, where 0.5 was allowed and predicting no change gives 1.03", "least_change_taken_as_resolved": "0.65 eV"}}, "failed": {"barrier for electrons": "an error in a change of 1.63 eV, against a bar of 0.50 and 1.60 for predicting no change"}}, "known_limit": "Against 12 measured cases on GaN and SiC, ten of this method's conduction edges were within about 0.8 eV, as often high as low. MgO's was about 3 eV too low, and that of an oxide of Al and Ti 1.5 eV too high. So a change in the barrier for electrons between insulators was no better than predicting none.", "caveats": ["By our own rule, a cell is partly crystallised if its cations' strongest Bragg peak is over half a perfect crystal's. Glassy ones have 0.15 to 0.4 of it, and some lie between.", "The hybrid's gaps of these glasses can miss those of real films by about 2 eV either way. Silica's is 9.9 eV against a measured 8.9 (Afanas'ev and Stesmans, 2000), and MgO's barriers on GaN are 2.3 eV for holes and 0.1 for electrons, against a measured 1.2 and 2.8 (Supardan and colleagues, 2019)."], "quench_ps": 13.8, "partly_crystallised": false, "strongest_bragg_peak_of_the_cations": 0.153, "barriers_ev": {"electrons": -0.561, "holes": 1.32}, "r2scan_gap_at_one_k_point_ev": 1.861, "largest_force_left_ev_angstrom": 0.04, "structure_from_learned_potential": {"lattice_angstrom": [[9.567, 5.524, 0.0], [-9.567, 5.524, 0.0], [0.0, 0.0, 47.204]], "sites_fractional": [["Ga", 0.0007, 0.4992, 0.5954], ["Ga", 0.1652, 0.8277, 0.5936], ["Ga", 0.0021, 0.0026, 0.594], ["Ga", 0.164, 0.3342, 0.594], ["Ga", 0.3307, 0.661, 0.5945], ["Ga", 0.3299, 0.1586, 0.5926], ["Ga", 0.4912, 0.4922, 0.5937], ["Ga", 0.6647, 0.8321, 0.5945], ["Ga", 0.4953, 0.9961, 0.5948], ["Ga", 0.6605, 0.3296, 0.5957], ["Ga", 0.8315, 0.6677, 0.5964], ["Ga", 0.8324, 0.1733, 0.5949], ["N", 0.1651, 0.6626, 0.5802], ["N", 0.3307, 0.9937, 0.5797], ["N", 0.1673, 0.1682, 0.5806], ["N", 0.3303, 0.4981, 0.5793], ["N", 0.4975, 0.8304, 0.5815], ["N", 0.4968, 0.3279, 0.5805], ["N", 0.663, 0.6627, 0.582], ["N", 0.8332, 0.003, 0.582], ["N", 0.6614, 0.1632, 0.5813], ["N", 0.8309, 0.4988, 0.5831], ["N", 0.9988, 0.8326, 0.5813], ["N", 0.998, 0.334, 0.58], ["Ga", 0.1665, 0.6657, 0.5394], ["Ga", 0.3332, 0.9988, 0.5389], ["Ga", 0.1668, 0.1674, 0.5393], ["Ga", 0.3328, 0.4999, 0.539], ["Ga", 0.4993, 0.8327, 0.5398], ["Ga", 0.5001, 0.3327, 0.5394], ["Ga", 0.6664, 0.666, 0.54], ["Ga", 0.8335, 0.001, 0.54], ["Ga", 0.666, 0.1663, 0.5399], ["Ga", 0.8333, 0.4999, 0.5406], ["Ga", 0.9999, 0.833, 0.5397], ["Ga", 0.9999, 0.3338, 0.5393], ["N", 0.0, 0.5, 0.5258], ["N", 0.1667, 0.8333, 0.5258], ["N", 0.0, 0.0, 0.5258], ["N", 0.1667, 0.3333, 0.5258], ["N", 0.3333, 0.6667, 0.5258], ["N", 0.3333, 0.1667, 0.5258], ["N", 0.5, 0.5, 0.5258], ["N", 0.6667, 0.8333, 0.5258], ["N", 0.5, 0.0, 0.5258], ["N", 0.6667, 0.3333, 0.5258], ["N", 0.8333, 0.6667, 0.5258], ["N", 0.8333, 0.1667, 0.5258], ["Ga", 0.0, 0.5, 0.4844], ["Ga", 0.1667, 0.8333, 0.4844], ["Ga", 0.0, 0.0, 0.4844], ["Ga", 0.1667, 0.3333, 0.4844], ["Ga", 0.3333, 0.6667, 0.4844], ["Ga", 0.3333, 0.1667, 0.4844], ["Ga", 0.5, 0.5, 0.4844], ["Ga", 0.6667, 0.8333, 0.4844], ["Ga", 0.5, 0.0, 0.4844], ["Ga", 0.6667, 0.3333, 0.4844], ["Ga", 0.8333, 0.6667, 0.4844], ["Ga", 0.8333, 0.1667, 0.4844], ["N", 0.1667, 0.6667, 0.4708], ["N", 0.3333, 1.0, 0.4708], ["N", 0.1667, 0.1667, 0.4708], ["N", 0.3333, 0.5, 0.4708], ["N", 0.5, 0.8333, 0.4708], ["N", 0.5, 0.3333, 0.4708], ["N", 0.6667, 0.6667, 0.4708], ["N", 0.8333, 1.0, 0.4708], ["N", 0.6667, 0.1667, 0.4708], ["N", 0.8333, 0.5, 0.4708], ["N", 0.0, 0.8333, 0.4708], ["N", 1.0, 0.3333, 0.4708], ["Ga", 0.1667, 0.6667, 0.4293], ["Ga", 0.3333, 1.0, 0.4293], ["Ga", 0.1667, 0.1667, 0.4293], ["Ga", 0.3333, 0.5, 0.4293], ["Ga", 0.5, 0.8333, 0.4293], ["Ga", 0.5, 0.3333, 0.4293], ["Ga", 0.6667, 0.6667, 0.4293], ["Ga", 0.8333, 1.0, 0.4293], ["Ga", 0.6667, 0.1667, 0.4293], ["Ga", 0.8333, 0.5, 0.4293], ["Ga", 0.0, 0.8333, 0.4293], ["Ga", 1.0, 0.3333, 0.4293], ["N", 0.0, 0.5, 0.4158], ["N", 0.1667, 0.8333, 0.4158], ["N", 0.0, 0.0, 0.4158], ["N", 0.1667, 0.3333, 0.4158], ["N", 0.3333, 0.6667, 0.4158], ["N", 0.3333, 0.1667, 0.4158], ["N", 0.5, 0.5, 0.4158], ["N", 0.6667, 0.8333, 0.4158], ["N", 0.5, 0.0, 0.4158], ["N", 0.6667, 0.3333, 0.4158], ["N", 0.8333, 0.6667, 0.4158], ["N", 0.8333, 0.1667, 0.4158], ["Ga", 0.0, 0.5, 0.3743], ["Ga", 0.1667, 0.8333, 0.3743], ["Ga", 0.0, 0.0, 0.3743], ["Ga", 0.1667, 0.3333, 0.3743], ["Ga", 0.3333, 0.6667, 0.3743], ["Ga", 0.3333, 0.1667, 0.3743], ["Ga", 0.5, 0.5, 0.3743], ["Ga", 0.6667, 0.8333, 0.3743], ["Ga", 0.5, 0.0, 0.3743], ["Ga", 0.6667, 0.3333, 0.3743], ["Ga", 0.8333, 0.6667, 0.3743], ["Ga", 0.8333, 0.1667, 0.3743], ["N", 0.1667, 0.6667, 0.3608], ["N", 0.3333, 1.0, 0.3608], ["N", 0.1667, 0.1667, 0.3608], ["N", 0.3333, 0.5, 0.3608], ["N", 0.5, 0.8333, 0.3608], ["N", 0.5, 0.3333, 0.3608], ["N", 0.6667, 0.6667, 0.3608], ["N", 0.8333, 1.0, 0.3608], ["N", 0.6667, 0.1667, 0.3608], ["N", 0.8333, 0.5, 0.3608], ["N", 0.0, 0.8333, 0.3608], ["N", 1.0, 0.3333, 0.3608], ["H", 0.3333, 1.0, 0.3391], ["H", 0.1667, 0.1667, 0.3391], ["H", 0.3333, 0.5, 0.3391], ["H", 0.5, 0.8333, 0.3391], ["H", 0.6667, 0.6667, 0.3391], ["H", 0.6667, 0.1667, 0.3391], ["H", 0.8333, 0.5, 0.3391], ["H", 0.0, 0.8333, 0.3391], ["H", 1.0, 0.3333, 0.3391], ["Ga", 0.9923, 0.4905, 0.9991], ["Ga", 0.1664, 0.8294, 0.0003], ["Ga", 0.0035, 0.9985, 0.0004], ["Ga", 0.163, 0.3276, 0.002], ["Ga", 0.3304, 0.6654, 0.0005], ["Ga", 0.3358, 0.1656, 0.0021], ["Ga", 0.502, 0.5001, 0.0023], ["Ga", 0.6664, 0.8315, 0.0001], ["Ga", 0.497, 0.9956, 0.997], ["Ga", 0.6636, 0.3349, 0.997], ["Ga", 0.8358, 0.6626, 0.0005], ["Ga", 0.8332, 0.163, 0.9999], ["N", 0.16, 0.6589, 0.0134], ["N", 0.3329, 0.9955, 0.0135], ["N", 0.1679, 0.1646, 0.0148], ["N", 0.3316, 0.498, 0.0134], ["N", 0.4985, 0.8305, 0.0134], ["N", 0.5023, 0.334, 0.0147], ["N", 0.6703, 0.6668, 0.0137], ["N", 0.8344, 0.9973, 0.0137], ["N", 0.6652, 0.1666, 0.011], ["N", 0.8301, 0.4954, 0.0138], ["N", 0.0004, 0.831, 0.0132], ["N", 0.9971, 0.3292, 0.0141], ["Ga", 0.1653, 0.6652, 0.0547], ["Ga", 0.3339, 0.999, 0.0547], ["Ga", 0.1669, 0.1662, 0.0556], ["Ga", 0.3331, 0.5, 0.0551], ["Ga", 0.5, 0.8336, 0.0546], ["Ga", 0.5013, 0.3335, 0.0554], ["Ga", 0.6678, 0.6674, 0.0551], ["Ga", 0.8336, 0.9998, 0.0549], ["Ga", 0.666, 0.167, 0.0535], ["Ga", 0.8325, 0.4987, 0.0547], ["Ga", 0.0002, 0.8331, 0.0549], ["Ga", 0.9992, 0.3331, 0.0551], ["N", 0.0, 0.5, 0.0686], ["N", 0.1667, 0.8333, 0.0686], ["N", 0.0, 0.0, 0.0686], ["N", 0.1667, 0.3333, 0.0686], ["N", 0.3333, 0.6667, 0.0686], ["N", 0.3333, 0.1667, 0.0686], ["N", 0.5, 0.5, 0.0686], ["N", 0.6667, 0.8333, 0.0686], ["N", 0.5, 0.0, 0.0686], ["N", 0.6667, 0.3333, 0.0686], ["N", 0.8333, 0.6667, 0.0686], ["N", 0.8333, 0.1667, 0.0686], ["Ga", 0.0, 0.5, 0.11], ["Ga", 0.1667, 0.8333, 0.11], ["Ga", 0.0, 0.0, 0.11], ["Ga", 0.1667, 0.3333, 0.11], ["Ga", 0.3333, 0.6667, 0.11], ["Ga", 0.3333, 0.1667, 0.11], ["Ga", 0.5, 0.5, 0.11], ["Ga", 0.6667, 0.8333, 0.11], ["Ga", 0.5, 0.0, 0.11], ["Ga", 0.6667, 0.3333, 0.11], ["Ga", 0.8333, 0.6667, 0.11], ["Ga", 0.8333, 0.1667, 0.11], ["N", 0.1667, 0.6667, 0.1236], ["N", 0.3333, 1.0, 0.1236], ["N", 0.1667, 0.1667, 0.1236], ["N", 0.3333, 0.5, 0.1236], ["N", 0.5, 0.8333, 0.1236], ["N", 0.5, 0.3333, 0.1236], ["N", 0.6667, 0.6667, 0.1236], ["N", 0.8333, 1.0, 0.1236], ["N", 0.6667, 0.1667, 0.1236], ["N", 0.8333, 0.5, 0.1236], ["N", 0.0, 0.8333, 0.1236], ["N", 1.0, 0.3333, 0.1236], ["Ga", 0.1667, 0.6667, 0.1651], ["Ga", 0.3333, 1.0, 0.1651], ["Ga", 0.1667, 0.1667, 0.1651], ["Ga", 0.3333, 0.5, 0.1651], ["Ga", 0.5, 0.8333, 0.1651], ["Ga", 0.5, 0.3333, 0.1651], ["Ga", 0.6667, 0.6667, 0.1651], ["Ga", 0.8333, 1.0, 0.1651], ["Ga", 0.6667, 0.1667, 0.1651], ["Ga", 0.8333, 0.5, 0.1651], ["Ga", 0.0, 0.8333, 0.1651], ["Ga", 1.0, 0.3333, 0.1651], ["N", 0.0, 0.5, 0.1786], ["N", 0.1667, 0.8333, 0.1786], ["N", 0.0, 0.0, 0.1786], ["N", 0.1667, 0.3333, 0.1786], ["N", 0.3333, 0.6667, 0.1786], ["N", 0.3333, 0.1667, 0.1786], ["N", 0.5, 0.5, 0.1786], ["N", 0.6667, 0.8333, 0.1786], ["N", 0.5, 0.0, 0.1786], ["N", 0.6667, 0.3333, 0.1786], ["N", 0.8333, 0.6667, 0.1786], ["N", 0.8333, 0.1667, 0.1786], ["Ga", 0.0, 0.5, 0.2201], ["Ga", 0.1667, 0.8333, 0.2201], ["Ga", 0.0, 0.0, 0.2201], ["Ga", 0.1667, 0.3333, 0.2201], ["Ga", 0.3333, 0.6667, 0.2201], ["Ga", 0.3333, 0.1667, 0.2201], ["Ga", 0.5, 0.5, 0.2201], ["Ga", 0.6667, 0.8333, 0.2201], ["Ga", 0.5, 0.0, 0.2201], ["Ga", 0.6667, 0.3333, 0.2201], ["Ga", 0.8333, 0.6667, 0.2201], ["Ga", 0.8333, 0.1667, 0.2201], ["N", 0.1667, 0.6667, 0.2336], ["N", 0.3333, 1.0, 0.2336], ["N", 0.1667, 0.1667, 0.2336], ["N", 0.3333, 0.5, 0.2336], ["N", 0.5, 0.8333, 0.2336], ["N", 0.5, 0.3333, 0.2336], ["N", 0.6667, 0.6667, 0.2336], ["N", 0.8333, 1.0, 0.2336], ["N", 0.6667, 0.1667, 0.2336], ["N", 0.8333, 0.5, 0.2336], ["N", 0.0, 0.8333, 0.2336], ["N", 1.0, 0.3333, 0.2336], ["H", 0.3333, 1.0, 0.2553], ["H", 0.1667, 0.1667, 0.2553], ["H", 0.3333, 0.5, 0.2553], ["H", 0.5, 0.8333, 0.2553], ["H", 0.6667, 0.6667, 0.2553], ["H", 0.6667, 0.1667, 0.2553], ["H", 0.8333, 0.5, 0.2553], ["H", 0.0, 0.8333, 0.2553], ["H", 1.0, 0.3333, 0.2553], ["O", 0.2593, 0.1718, 0.8217], ["Be", 0.91, 0.7432, 0.7121], ["Be", 0.66, 0.6402, 0.7469], ["O", 0.3713, 0.1928, 0.9644], ["Be", 0.49, 0.3405, 0.9505], ["Be", 0.4309, 0.6671, 0.8259], ["Be", 0.8828, 0.8022, 0.7553], ["O", 0.5252, 0.3633, 0.6963], ["O", 0.2777, 0.5753, 0.8409], ["O", 0.6382, 0.3733, 0.7491], ["O", 0.9315, 0.4476, 0.9615], ["O", 0.2215, 0.8556, 0.7787], ["In", 0.4166, 0.6219, 0.7054], ["O", 0.0471, 0.6024, 0.7588], ["O", 0.6786, 0.1174, 0.8576], ["O", 0.8457, 0.6971, 0.6355], ["Be", 0.1715, 0.0992, 0.6463], ["O", 0.1702, 0.6914, 0.9165], ["In", 0.1541, 0.0159, 0.8521], ["O", 0.7301, 0.2459, 0.6808], ["In", 0.6543, 0.995, 0.9365], ["In", 0.6838, 0.6738, 0.9393], ["Be", 0.2195, 0.2088, 0.7939], ["In", 0.4327, 0.3123, 0.7381], ["O", 0.1241, 0.1514, 0.7277], ["O", 0.185, 0.8112, 0.6325], ["Be", 0.3084, 0.4761, 0.6431], ["Be", 0.1242, 0.7656, 0.7526], ["Be", 0.0413, 0.5556, 0.8972], ["In", 0.6727, 0.6112, 0.8148], ["In", 0.8504, 0.8773, 0.657], ["O", 0.0299, 0.5158, 0.6352], ["O", 0.3485, 0.3466, 0.8694], ["O", 0.0944, 0.8362, 0.8304], ["O", 0.4492, 0.8259, 0.8234], ["O", 0.3641, 0.0685, 0.8616], ["Be", 0.0325, 0.5095, 0.7848], ["In", 0.0003, 0.6903, 0.6597], ["O", 0.1345, 0.444, 0.7877], ["O", 0.8931, 0.5944, 0.6994], ["O", 0.9068, 0.9527, 0.7614], ["O", 0.7605, 0.9654, 0.6847], ["Be", 0.1461, 0.7857, 0.8051], ["In", 0.1791, 0.0013, 0.7081], ["O", 0.8515, 0.7534, 0.9091], ["O", 0.3309, 0.4656, 0.6763], ["O", 0.2232, 0.1697, 0.6751], ["O", 0.672, 0.8287, 0.9611], ["O", 0.5603, 0.8795, 0.7471], ["In", 0.1605, 0.2999, 0.6967], ["O", 0.6356, 0.3128, 0.635], ["O", 0.0029, 0.3201, 0.6785], ["In", 0.2194, 0.1284, 0.9326], ["In", 0.4562, 0.2735, 0.8453], ["Be", 0.4248, 0.4294, 0.8971], ["O", 0.5542, 0.0755, 0.7856], ["In", 0.0758, 0.56, 0.718], ["In", 0.925, 0.3076, 0.9287], ["O", 0.0333, 0.024, 0.9615], ["In", 0.3119, 0.4768, 0.9434], ["In", 0.8509, 0.1077, 0.8444], ["Be", 0.9969, 0.6797, 0.8391], ["O", 0.5016, 0.5539, 0.7378], ["Be", 0.0141, 0.1211, 0.7513], ["O", 0.6897, 0.8843, 0.9042], ["In", 0.4021, 0.9601, 0.7536], ["O", 0.6328, 0.3224, 0.875], ["O", 0.0508, 0.4192, 0.8955], ["O", 0.89, 0.1516, 0.7439], ["O", 0.9658, 0.0186, 0.8594], ["Be", 0.1572, 0.6053, 0.8384], ["O", 0.7693, 0.7472, 0.7248], ["O", 0.1668, 0.6629, 0.6785], ["O", 0.4394, 0.8061, 0.6911], ["O", 0.0565, 0.1688, 0.7884], ["In", 0.4483, 0.3022, 0.6565], ["O", 0.3076, 0.1102, 0.6318], ["O", 0.1408, 0.3091, 0.9625], ["In", 0.581, 0.9251, 0.6607], ["O", 0.5616, 0.6676, 0.8436], ["O", 0.4893, 0.9708, 0.9591], ["O", 0.3472, 0.5313, 0.9015], ["O", 0.6541, 0.3751, 0.958], ["O", 0.3859, 0.3295, 0.9236], ["O", 0.8434, 0.237, 0.6321], ["O", 0.7511, 0.6798, 0.7745], ["Be", 0.8187, 0.4869, 0.9489], ["O", 0.2978, 0.9475, 0.6791], ["Be", 0.9121, 0.0262, 0.7892], ["O", 0.1482, 0.35, 0.6326], ["O", 0.1068, 0.6491, 0.8668], ["O", 0.4016, 0.8155, 0.8842], ["Be", 0.3164, 0.9582, 0.6463], ["O", 0.6738, 0.8455, 0.6336], ["O", 0.0169, 0.1591, 0.9187], ["O", 0.3005, 0.6458, 0.9613], ["O", 0.5964, 0.3913, 0.8135], ["O", 0.0286, 0.2938, 0.8358], ["O", 0.7282, 0.1839, 0.9116], ["O", 0.8432, 0.6447, 0.9606], ["Be", 0.1886, 0.6322, 0.6461], ["In", 0.6717, 0.2947, 0.7862], ["In", 0.1904, 0.3985, 0.8668], ["O", 0.1216, 0.9654, 0.9041], ["O", 0.3258, 0.3198, 0.7734], ["In", 0.5226, 0.7124, 0.8834], ["O", 0.7873, 0.9865, 0.8081], ["O", 0.4721, 0.9868, 0.6344], ["O", 0.3561, 0.0997, 0.7344], ["O", 0.1711, 0.8096, 0.9614], ["In", 0.5879, 0.8907, 0.7905], ["O", 0.8869, 0.3584, 0.7234], ["In", 0.3229, 0.5067, 0.7684], ["Be", 0.0594, 0.3053, 0.8031], ["O", 0.8772, 0.3413, 0.7817], ["O", 0.8362, 0.6267, 0.8442], ["O", 0.5019, 0.5034, 0.9624], ["In", 0.7555, 0.9446, 0.7282], ["In", 0.7533, 0.5372, 0.8829], ["In", 0.4674, 0.9663, 0.8522], ["O", 0.2254, 0.4912, 0.7272], ["Be", 0.2429, 0.733, 0.8872], ["Be", 0.8864, 0.2842, 0.7516], ["Be", 0.6823, 0.2172, 0.8828], ["Be", 0.8697, 0.279, 0.6944], ["In", 0.0246, 0.7659, 0.9291], ["O", 0.8558, 0.1417, 0.9608], ["O", 0.4799, 0.6518, 0.7942], ["O", 0.0144, 0.8099, 0.7391], ["In", 0.7206, 0.3968, 0.7083], ["O", 0.2446, 0.7994, 0.7264], ["O", 0.5885, 0.5587, 0.9007], ["O", 0.8937, 0.5322, 0.9132], ["In", 0.912, 0.9601, 0.9007], ["O", 0.3163, 0.6275, 0.6335], ["O", 0.0245, 0.0204, 0.6333], ["O", 0.0677, 0.6183, 0.8141], ["Be", 0.7313, 0.2617, 0.6483], ["Be", 0.0075, 0.345, 0.6449], ["Be", 0.2393, 0.7298, 0.9468], ["O", 0.9846, 0.8515, 0.6854], ["Be", 0.2924, 0.8151, 0.6937], ["Be", 0.0036, 0.1456, 0.9521], ["O", 0.4289, 0.4431, 0.6302]]}, "structure_after_r2scan": {"lattice_angstrom": [[9.567, 5.524, 0.0], [-9.567, 5.524, 0.0], [0.0, 0.0, 47.204]], "sites_fractional": [["Ga", 0.0035, 0.5022, 0.5956], ["Ga", 0.1666, 0.8326, 0.5937], ["Ga", 0.004, 0.0046, 0.5937], ["Ga", 0.1656, 0.3352, 0.5937], ["Ga", 0.332, 0.6625, 0.5951], ["Ga", 0.3331, 0.1626, 0.5932], ["Ga", 0.4943, 0.4947, 0.5936], ["Ga", 0.6665, 0.8335, 0.5942], ["Ga", 0.4968, 0.9979, 0.5947], ["Ga", 0.6626, 0.3319, 0.596], ["Ga", 0.8339, 0.6697, 0.5965], ["Ga", 0.834, 0.1753, 0.5951], ["N", 0.1678, 0.6665, 0.5807], ["N", 0.333, 0.9977, 0.5799], ["N", 0.1697, 0.1701, 0.5805], ["N", 0.3322, 0.5001, 0.5796], ["N", 0.4985, 0.8315, 0.5816], ["N", 0.4993, 0.3305, 0.5806], ["N", 0.6654, 0.6645, 0.5819], ["N", 0.8348, 0.0052, 0.582], ["N", 0.6633, 0.1655, 0.5815], ["N", 0.8334, 0.5008, 0.5832], ["N", 0.9994, 0.8346, 0.5809], ["N", 0.9999, 0.3364, 0.5801], ["Ga", 0.1669, 0.6662, 0.5396], ["Ga", 0.3335, 0.9995, 0.539], ["Ga", 0.1673, 0.1676, 0.5393], ["Ga", 0.333, 0.5002, 0.5391], ["Ga", 0.4992, 0.8328, 0.5399], ["Ga", 0.5003, 0.3329, 0.5394], ["Ga", 0.6668, 0.6662, 0.54], ["Ga", 0.8337, 0.0014, 0.54], ["Ga", 0.6661, 0.1666, 0.5399], ["Ga", 0.8336, 0.5002, 0.5406], ["Ga", 0.9998, 0.8332, 0.5396], ["Ga", 0.0001, 0.3341, 0.5393], ["N", 0.0, 0.5, 0.5258], ["N", 0.1667, 0.8333, 0.5258], ["N", 0.0, 0.0, 0.5258], ["N", 0.1667, 0.3333, 0.5258], ["N", 0.3333, 0.6667, 0.5258], ["N", 0.3333, 0.1667, 0.5258], ["N", 0.5, 0.5, 0.5258], ["N", 0.6667, 0.8333, 0.5258], ["N", 0.5, 0.0, 0.5258], ["N", 0.6667, 0.3333, 0.5258], ["N", 0.8333, 0.6667, 0.5258], ["N", 0.8333, 0.1667, 0.5258], ["Ga", 0.0, 0.5, 0.4844], ["Ga", 0.1667, 0.8333, 0.4844], ["Ga", 0.0, 0.0, 0.4844], ["Ga", 0.1667, 0.3333, 0.4844], ["Ga", 0.3333, 0.6667, 0.4844], ["Ga", 0.3333, 0.1667, 0.4844], ["Ga", 0.5, 0.5, 0.4844], ["Ga", 0.6667, 0.8333, 0.4844], ["Ga", 0.5, 0.0, 0.4844], ["Ga", 0.6667, 0.3333, 0.4844], ["Ga", 0.8333, 0.6667, 0.4844], ["Ga", 0.8333, 0.1667, 0.4844], ["N", 0.1667, 0.6667, 0.4708], ["N", 0.3333, 1.0, 0.4708], ["N", 0.1667, 0.1667, 0.4708], ["N", 0.3333, 0.5, 0.4708], ["N", 0.5, 0.8333, 0.4708], ["N", 0.5, 0.3333, 0.4708], ["N", 0.6667, 0.6667, 0.4708], ["N", 0.8333, 1.0, 0.4708], ["N", 0.6667, 0.1667, 0.4708], ["N", 0.8333, 0.5, 0.4708], ["N", 0.0, 0.8333, 0.4708], ["N", 1.0, 0.3333, 0.4708], ["Ga", 0.1667, 0.6667, 0.4293], ["Ga", 0.3333, 1.0, 0.4293], ["Ga", 0.1667, 0.1667, 0.4293], ["Ga", 0.3333, 0.5, 0.4293], ["Ga", 0.5, 0.8333, 0.4293], ["Ga", 0.5, 0.3333, 0.4293], ["Ga", 0.6667, 0.6667, 0.4293], ["Ga", 0.8333, 1.0, 0.4293], ["Ga", 0.6667, 0.1667, 0.4293], ["Ga", 0.8333, 0.5, 0.4293], ["Ga", 0.0, 0.8333, 0.4293], ["Ga", 1.0, 0.3333, 0.4293], ["N", 0.0, 0.5, 0.4158], ["N", 0.1667, 0.8333, 0.4158], ["N", 0.0, 0.0, 0.4158], ["N", 0.1667, 0.3333, 0.4158], ["N", 0.3333, 0.6667, 0.4158], ["N", 0.3333, 0.1667, 0.4158], ["N", 0.5, 0.5, 0.4158], ["N", 0.6667, 0.8333, 0.4158], ["N", 0.5, 0.0, 0.4158], ["N", 0.6667, 0.3333, 0.4158], ["N", 0.8333, 0.6667, 0.4158], ["N", 0.8333, 0.1667, 0.4158], ["Ga", 0.0, 0.5, 0.3743], ["Ga", 0.1667, 0.8333, 0.3743], ["Ga", 0.0, 0.0, 0.3743], ["Ga", 0.1667, 0.3333, 0.3743], ["Ga", 0.3333, 0.6667, 0.3743], ["Ga", 0.3333, 0.1667, 0.3743], ["Ga", 0.5, 0.5, 0.3743], ["Ga", 0.6667, 0.8333, 0.3743], ["Ga", 0.5, 0.0, 0.3743], ["Ga", 0.6667, 0.3333, 0.3743], ["Ga", 0.8333, 0.6667, 0.3743], ["Ga", 0.8333, 0.1667, 0.3743], ["N", 0.1667, 0.6667, 0.3608], ["N", 0.3333, 1.0, 0.3608], ["N", 0.1667, 0.1667, 0.3608], ["N", 0.3333, 0.5, 0.3608], ["N", 0.5, 0.8333, 0.3608], ["N", 0.5, 0.3333, 0.3608], ["N", 0.6667, 0.6667, 0.3608], ["N", 0.8333, 1.0, 0.3608], ["N", 0.6667, 0.1667, 0.3608], ["N", 0.8333, 0.5, 0.3608], ["N", 0.0, 0.8333, 0.3608], ["N", 1.0, 0.3333, 0.3608], ["H", 0.3333, 1.0, 0.3391], ["H", 0.1667, 0.1667, 0.3391], ["H", 0.3333, 0.5, 0.3391], ["H", 0.5, 0.8333, 0.3391], ["H", 0.6667, 0.6667, 0.3391], ["H", 0.6667, 0.1667, 0.3391], ["H", 0.8333, 0.5, 0.3391], ["H", 0.0, 0.8333, 0.3391], ["H", 1.0, 0.3333, 0.3391], ["Ga", 0.9932, 0.4931, 0.9992], ["Ga", 0.1678, 0.8321, 0.0007], ["Ga", 0.0045, 0.0014, 0.9999], ["Ga", 0.1649, 0.3304, 0.0014], ["Ga", 0.3312, 0.6672, 0.0005], ["Ga", 0.3373, 0.1683, 0.0015], ["Ga", 0.5028, 0.5031, 0.002], ["Ga", 0.6676, 0.8347, 0.9992], ["Ga", 0.4994, 0.9982, 0.9967], ["Ga", 0.6646, 0.3379, 0.9969], ["Ga", 0.8365, 0.6657, 0.0003], ["Ga", 0.8343, 0.1656, 0.9994], ["N", 0.1614, 0.6612, 0.0135], ["N", 0.3354, 0.9989, 0.0132], ["N", 0.1693, 0.1669, 0.0145], ["N", 0.3326, 0.5002, 0.0133], ["N", 0.5, 0.8326, 0.0131], ["N", 0.5033, 0.3369, 0.0145], ["N", 0.6712, 0.67, 0.0133], ["N", 0.8353, 0.9997, 0.0133], ["N", 0.6668, 0.1694, 0.0108], ["N", 0.8311, 0.4983, 0.0137], ["N", 0.0015, 0.8338, 0.0131], ["N", 0.9987, 0.3315, 0.0138], ["Ga", 0.1654, 0.6654, 0.0548], ["Ga", 0.3343, 0.9997, 0.0546], ["Ga", 0.167, 0.1666, 0.0554], ["Ga", 0.333, 0.5001, 0.0551], ["Ga", 0.5003, 0.8339, 0.0544], ["Ga", 0.5013, 0.3338, 0.0552], ["Ga", 0.6679, 0.6679, 0.0549], ["Ga", 0.8336, 0.0, 0.0546], ["Ga", 0.6663, 0.1674, 0.0535], ["Ga", 0.8325, 0.4992, 0.0547], ["Ga", 0.0002, 0.8335, 0.0548], ["Ga", 0.9994, 0.3332, 0.055], ["N", 0.0, 0.5, 0.0686], ["N", 0.1667, 0.8333, 0.0686], ["N", 0.0, 0.0, 0.0686], ["N", 0.1667, 0.3333, 0.0686], ["N", 0.3333, 0.6667, 0.0686], ["N", 0.3333, 0.1667, 0.0686], ["N", 0.5, 0.5, 0.0686], ["N", 0.6667, 0.8333, 0.0686], ["N", 0.5, 0.0, 0.0686], ["N", 0.6667, 0.3333, 0.0686], ["N", 0.8333, 0.6667, 0.0686], ["N", 0.8333, 0.1667, 0.0686], ["Ga", 0.0, 0.5, 0.11], ["Ga", 0.1667, 0.8333, 0.11], ["Ga", 0.0, 0.0, 0.11], ["Ga", 0.1667, 0.3333, 0.11], ["Ga", 0.3333, 0.6667, 0.11], ["Ga", 0.3333, 0.1667, 0.11], ["Ga", 0.5, 0.5, 0.11], ["Ga", 0.6667, 0.8333, 0.11], ["Ga", 0.5, 0.0, 0.11], ["Ga", 0.6667, 0.3333, 0.11], ["Ga", 0.8333, 0.6667, 0.11], ["Ga", 0.8333, 0.1667, 0.11], ["N", 0.1667, 0.6667, 0.1236], ["N", 0.3333, 1.0, 0.1236], ["N", 0.1667, 0.1667, 0.1236], ["N", 0.3333, 0.5, 0.1236], ["N", 0.5, 0.8333, 0.1236], ["N", 0.5, 0.3333, 0.1236], ["N", 0.6667, 0.6667, 0.1236], ["N", 0.8333, 1.0, 0.1236], ["N", 0.6667, 0.1667, 0.1236], ["N", 0.8333, 0.5, 0.1236], ["N", 0.0, 0.8333, 0.1236], ["N", 1.0, 0.3333, 0.1236], ["Ga", 0.1667, 0.6667, 0.1651], ["Ga", 0.3333, 1.0, 0.1651], ["Ga", 0.1667, 0.1667, 0.1651], ["Ga", 0.3333, 0.5, 0.1651], ["Ga", 0.5, 0.8333, 0.1651], ["Ga", 0.5, 0.3333, 0.1651], ["Ga", 0.6667, 0.6667, 0.1651], ["Ga", 0.8333, 1.0, 0.1651], ["Ga", 0.6667, 0.1667, 0.1651], ["Ga", 0.8333, 0.5, 0.1651], ["Ga", 0.0, 0.8333, 0.1651], ["Ga", 1.0, 0.3333, 0.1651], ["N", 0.0, 0.5, 0.1786], ["N", 0.1667, 0.8333, 0.1786], ["N", 0.0, 0.0, 0.1786], ["N", 0.1667, 0.3333, 0.1786], ["N", 0.3333, 0.6667, 0.1786], ["N", 0.3333, 0.1667, 0.1786], ["N", 0.5, 0.5, 0.1786], ["N", 0.6667, 0.8333, 0.1786], ["N", 0.5, 0.0, 0.1786], ["N", 0.6667, 0.3333, 0.1786], ["N", 0.8333, 0.6667, 0.1786], ["N", 0.8333, 0.1667, 0.1786], ["Ga", 0.0, 0.5, 0.2201], ["Ga", 0.1667, 0.8333, 0.2201], ["Ga", 0.0, 0.0, 0.2201], ["Ga", 0.1667, 0.3333, 0.2201], ["Ga", 0.3333, 0.6667, 0.2201], ["Ga", 0.3333, 0.1667, 0.2201], ["Ga", 0.5, 0.5, 0.2201], ["Ga", 0.6667, 0.8333, 0.2201], ["Ga", 0.5, 0.0, 0.2201], ["Ga", 0.6667, 0.3333, 0.2201], ["Ga", 0.8333, 0.6667, 0.2201], ["Ga", 0.8333, 0.1667, 0.2201], ["N", 0.1667, 0.6667, 0.2336], ["N", 0.3333, 1.0, 0.2336], ["N", 0.1667, 0.1667, 0.2336], ["N", 0.3333, 0.5, 0.2336], ["N", 0.5, 0.8333, 0.2336], ["N", 0.5, 0.3333, 0.2336], ["N", 0.6667, 0.6667, 0.2336], ["N", 0.8333, 1.0, 0.2336], ["N", 0.6667, 0.1667, 0.2336], ["N", 0.8333, 0.5, 0.2336], ["N", 0.0, 0.8333, 0.2336], ["N", 1.0, 0.3333, 0.2336], ["H", 0.3333, 1.0, 0.2553], ["H", 0.1667, 0.1667, 0.2553], ["H", 0.3333, 0.5, 0.2553], ["H", 0.5, 0.8333, 0.2553], ["H", 0.6667, 0.6667, 0.2553], ["H", 0.6667, 0.1667, 0.2553], ["H", 0.8333, 0.5, 0.2553], ["H", 0.0, 0.8333, 0.2553], ["H", 1.0, 0.3333, 0.2553], ["O", 0.2668, 0.1895, 0.8219], ["Be", 0.9213, 0.7554, 0.7119], ["Be", 0.6704, 0.6605, 0.7472], ["O", 0.3711, 0.2014, 0.9637], ["Be", 0.4914, 0.3494, 0.9505], ["Be", 0.4482, 0.6705, 0.8248], ["Be", 0.8964, 0.8207, 0.7548], ["O", 0.528, 0.3671, 0.6988], ["O", 0.2974, 0.5964, 0.8417], ["O", 0.64, 0.3545, 0.7516], ["O", 0.9334, 0.4544, 0.9614], ["O", 0.2291, 0.8758, 0.779], ["In", 0.4227, 0.62, 0.7042], ["O", 0.0491, 0.6213, 0.76], ["O", 0.6931, 0.1473, 0.8555], ["O", 0.8506, 0.6986, 0.6357], ["Be", 0.1742, 0.1038, 0.6465], ["O", 0.1747, 0.7025, 0.9167], ["In", 0.1701, 0.0424, 0.8542], ["O", 0.7435, 0.2645, 0.6815], ["In", 0.6545, 1.0, 0.9346], ["In", 0.6822, 0.6791, 0.9382], ["Be", 0.2297, 0.2376, 0.7953], ["In", 0.4316, 0.3037, 0.7411], ["O", 0.1789, 0.1794, 0.7313], ["O", 0.1829, 0.8323, 0.6324], ["Be", 0.3134, 0.4741, 0.6431], ["Be", 0.1332, 0.7843, 0.7529], ["Be", 0.049, 0.5677, 0.8979], ["In", 0.7066, 0.6091, 0.8149], ["In", 0.8555, 0.8794, 0.6564], ["O", 0.0342, 0.5188, 0.6356], ["O", 0.3442, 0.346, 0.8698], ["O", 0.1051, 0.8602, 0.8323], ["O", 0.5375, 0.8428, 0.8357], ["O", 0.3793, 0.084, 0.8592], ["Be", 0.0911, 0.5733, 0.7861], ["In", 0.0107, 0.6986, 0.6598], ["O", 0.14, 0.4662, 0.786], ["O", 0.9012, 0.6039, 0.7008], ["O", 0.9263, 0.9735, 0.761], ["O", 0.7636, 0.9667, 0.6836], ["Be", 0.1601, 0.8182, 0.8067], ["In", 0.1965, 0.0093, 0.7082], ["O", 0.8563, 0.7639, 0.9088], ["O", 0.3339, 0.4598, 0.6763], ["O", 0.2181, 0.1667, 0.6762], ["O", 0.6744, 0.8358, 0.9599], ["O", 0.6005, 0.9315, 0.7493], ["In", 0.1606, 0.2996, 0.6984], ["O", 0.6396, 0.317, 0.6354], ["O", 0.0113, 0.3275, 0.6785], ["In", 0.2196, 0.1424, 0.9321], ["In", 0.467, 0.2921, 0.8445], ["Be", 0.4283, 0.4411, 0.8962], ["O", 0.5417, 0.059, 0.7943], ["In", 0.0826, 0.571, 0.7197], ["In", 0.9282, 0.3169, 0.9285], ["O", 0.033, 0.0283, 0.961], ["In", 0.3143, 0.486, 0.9418], ["In", 0.8622, 0.1286, 0.8443], ["Be", 0.0228, 0.7049, 0.843], ["O", 0.5142, 0.5748, 0.7386], ["Be", 0.0474, 0.1392, 0.751], ["O", 0.6913, 0.8925, 0.9012], ["In", 0.4165, 0.961, 0.7554], ["O", 0.6363, 0.3381, 0.8756], ["O", 0.0582, 0.4308, 0.8954], ["O", 0.9408, 0.1751, 0.7342], ["O", 0.9822, 0.0475, 0.8603], ["Be", 0.1793, 0.6286, 0.8397], ["O", 0.7834, 0.7645, 0.7254], ["O", 0.1736, 0.665, 0.6791], ["O", 0.4479, 0.8075, 0.6919], ["O", 0.0717, 0.194, 0.786], ["In", 0.4549, 0.3111, 0.6581], ["O", 0.3157, 0.1241, 0.6326], ["O", 0.1448, 0.3151, 0.9618], ["In", 0.582, 0.9225, 0.6601], ["O", 0.5558, 0.6233, 0.8391], ["O", 0.4939, 0.9763, 0.9586], ["O", 0.3554, 0.5448, 0.8997], ["O", 0.6559, 0.3824, 0.958], ["O", 0.39, 0.3419, 0.9231], ["O", 0.8468, 0.2393, 0.6325], ["O", 0.7624, 0.6962, 0.7748], ["Be", 0.8209, 0.495, 0.9495], ["O", 0.3076, 0.9491, 0.6796], ["Be", 0.9352, 0.0471, 0.7892], ["O", 0.1523, 0.3505, 0.6324], ["O", 0.1171, 0.6664, 0.867], ["O", 0.4074, 0.8362, 0.8843], ["Be", 0.3206, 0.9625, 0.6466], ["O", 0.6754, 0.8437, 0.6332], ["O", 0.0208, 0.1671, 0.9186], ["O", 0.3016, 0.6503, 0.9611], ["O", 0.6225, 0.3898, 0.8136], ["O", 0.0315, 0.3181, 0.8335], ["O", 0.7329, 0.193, 0.9105], ["O", 0.8437, 0.6514, 0.9602], ["Be", 0.1878, 0.612, 0.6487], ["In", 0.6837, 0.2762, 0.788], ["In", 0.1934, 0.4075, 0.8654], ["O", 0.1279, 0.9773, 0.9035], ["O", 0.3494, 0.3485, 0.7766], ["In", 0.525, 0.7257, 0.8774], ["O", 0.8138, 0.0021, 0.8089], ["O", 0.4736, 0.9864, 0.6344], ["O", 0.3779, 0.0986, 0.7341], ["O", 0.1716, 0.8135, 0.9619], ["In", 0.6123, 0.9057, 0.7933], ["O", 0.8964, 0.3689, 0.7248], ["In", 0.3304, 0.5214, 0.7674], ["Be", 0.0331, 0.3214, 0.7987], ["O", 0.8741, 0.2812, 0.7815], ["O", 0.8593, 0.6368, 0.8454], ["O", 0.5032, 0.5106, 0.9622], ["In", 0.7758, 0.9632, 0.727], ["In", 0.7607, 0.5499, 0.8836], ["In", 0.4847, 0.9837, 0.8507], ["O", 0.2305, 0.4982, 0.7266], ["Be", 0.2519, 0.7541, 0.8883], ["Be", 0.9055, 0.2793, 0.7493], ["Be", 0.6892, 0.2342, 0.8821], ["Be", 0.8815, 0.293, 0.6952], ["In", 0.0276, 0.7776, 0.9299], ["O", 0.8575, 0.1484, 0.9601], ["O", 0.4557, 0.6922, 0.7916], ["O", 0.0294, 0.8295, 0.7383], ["In", 0.7262, 0.4045, 0.7108], ["O", 0.2545, 0.8014, 0.7276], ["O", 0.5928, 0.5711, 0.8991], ["O", 0.9012, 0.5432, 0.9132], ["In", 0.9135, 0.9693, 0.9], ["O", 0.3198, 0.6263, 0.6343], ["O", 0.0278, 0.0255, 0.6329], ["O", 0.1049, 0.6553, 0.8147], ["Be", 0.7389, 0.2712, 0.649], ["Be", 0.0099, 0.3412, 0.645], ["Be", 0.2404, 0.7353, 0.9472], ["O", 0.9935, 0.8593, 0.6851], ["Be", 0.3028, 0.8175, 0.6944], ["Be", 0.0037, 0.1511, 0.9519], ["O", 0.4378, 0.4497, 0.6306]]}, "definitions": "The barrier for holes is the channel's valence edge less the insulator's, and that for electrons is the insulator's conduction edge less the channel's. By our own rule, the glass's valence edge passes over one filled level for every 20 anions, which in oxides usually puts it 0.2 to 0.7 eV under the highest, and with nitrogen can put it further. Its conduction edge passes over up to as many empty levels that are spread over fewer than ten atoms.", "run_times": ["r²SCAN and HSE06 on the channel's crystal (4 atoms): 11 s on 16 vCPUs (Intel Xeon).", "melt, quench and vibrations of the glass with PET-MAD, 6 runs (126 atoms): 3,233 to 3,414 s each on 4 vCPUs (AMD EPYC).", "r²SCAN relaxation of the glass in the DFT code, 6 runs (126 atoms): 180 to 703 s each on 16 vCPUs (AMD EPYC, Intel Xeon).", "levels of the glass in the DFT code, once with HSE06 and twice with dielectric-dependent PBE0, 6 runs (126 atoms): 231 to 621 s each on 16 vCPUs (AMD EPYC, Intel Xeon).", "melt and quench of the insulator on the channel with PET-MAD, 10 runs (312 atoms): 873 to 2,025 s each on 16 vCPUs (AMD EPYC, Intel Xeon).", "r²SCAN relaxation of the stack in the DFT code, 10 runs (402 atoms): 363 to 911 s each on 16 vCPUs (AMD EPYC, Intel Xeon)."]}